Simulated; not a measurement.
{"step": "NO* → N* + O*", "face": "γ-TiAl(110)", "about": "Part of a network of reactions for the thermal atomic layer deposition of TiAl on itself. The slab was cut from the crystal at rev-vdW-DF2's lattice (a = 2.808, c = 4.064 Å), and is 8.4 Å thick, with its lowest 57% of atoms held and Al outermost. Its indices are those of the usual four-atom cell, whose a is √2 times that one. In rev-vdW-DF2 it had the lowest surface energy, by only 1 to 3%, of 8 endings of 5 low-index faces that aren't polar, each in its smallest cell, at chemical potentials midway between those of the film's equilibria with its two neighbouring solids. In rev-vdW-DF2's tests of this slab with Cl, CO and an adatom, a finer k-mesh than the energies' moved an energy of adsorption by up to 0.02 eV (1.3%), a wider cell (where the site was the same) by 0.02 eV (1.4%), and more held layers by 0.09 eV (6.0%), where the percentages are of those energies' mean size. The film is taken to be this form of the crystal, though it may grow in another, or be amorphous. The clean slab has no moment in rev-vdW-DF2, but r²SCAN+rVV10 has a magnetic state that is 5 meV an atom lower, which isn't used.", "method": "Plane-wave PAW DFT in our DFT code. rev-vdW-DF2 made the structures and vibrations, from starts that learned potentials proposed, and r²SCAN+rVV10, optB88-vdW and RPBE are single points on those structures. optB88-vdW is close kin to rev-vdW-DF2, so their agreement shows little, and RPBE has no dispersion, so it binds large fragments too weakly. A star marks what is adsorbed. Each fragment is alone in its cell on a clean face, where a film that grows is crowded and rough. Energies are electronic, with no zero-point energy unless they say so. The slab is Al48Ti36, with its lowest 48 atoms held, in a cell of 1.37 nm² by 22.5 Å, with a dipole correction. Its k-mesh is 2×2 shifted for structures and 3×3 for energies, which are extrapolated from a Gaussian smearing of 0.2 eV. Each energy had a search for lower electronic states. rev-vdW-DF2's also tested for a magnet, and the other methods have spin only where it found one. Wavenumbers are with the slab held still, so by the reduced mass the stretch of a bond to one of its atoms is too low, by up to about half where that atom is much the lighter. Reactants and products are each at their lowest found, and apart, from runs that aren't among those timed here. Atoms count as bonded within 1.22 times the sum of their covalent radii plus 0.1 Å, and hollows of different stacking aren't told apart.", "search": "The learned potential PET-MAD began 18 scans and 40 guesses with the bonds half made, and refined the lowest, which it also tried at 24 other places. Another learned potential climbed from 32 copies of the lowest tops. DFT tried 3 of the lowest paths, and a lower one may exist. Moves between sites and conformers are taken to be faster than the step. One calculator jumped between all these structures, which is the likely cause of any warning on its trajectory's energy.", "known_errors": ["Against 15 barriers of small molecules on Ru, Rh, Ir and NiAl, derived from measurements (three are those of functionals that match molecular beams, one of them RPBE), the mean absolute error was 0.41 eV (46% of the mean size) in rev-vdW-DF2, 0.50 (55%) in r²SCAN+rVV10, 0.35 (39%) in optB88-vdW and 0.16 (18%) in RPBE. On average rev-vdW-DF2 put the 7 from the gas 0.56 eV (77%) too low, the 5 splittings on the surface 0.29 eV (31%) too low and the 3 recombinations 0.28 eV (22%) too high. In rev-vdW-DF2, 29 differences between them of over 0.2 eV (0.87 on average) were 58% off, and 86% had the right sign. So rev-vdW-DF2 missed our pass mark (0.2 eV and 25%, with differences under 50% off and 85% right in sign). RPBE met it. Trends between faces are barely tested. No measured case had a halogen, a precursor or a large ligand, or was on Mo or a silicide.", "A random 162 steps were searched again on PET-MAD alone, about three times as hard and from another seed. In rev-vdW-DF2 its top was over 0.1 eV lower (about 14% of a typical barrier) in 24, and that much higher in 11. Only 10 of the lower ones were converged saddles that lead to the products, and those were at most 0.5 eV lower.", "As a test of the program alone, VASP made r²SCAN+rVV10 single points on the same structures for 1099 steps of smaller fragments without spin. Its barriers differed from our DFT code's by a mean 0.004 eV (0.6% of their mean size), and by at most 0.03."], "outcome": "In DFT a rough band between a minimum of the reactants and one of the products showed no saddle above both, so the top is the highest minimum on it.", "top_above_the_reactants_eV": {"rev-vdW-DF2": 0.0, "r²SCAN+rVV10": 0.0, "optB88-vdW": 0.0, "RPBE": 0.0, "range": "0.00 eV, of values near zero (0.00 eV without RPBE)"}, "reaction_energy_eV": {"rev-vdW-DF2": -3.67, "r²SCAN+rVV10": -3.91, "optB88-vdW": -3.78, "RPBE": -3.45, "range": "0.46 eV, 12% of their mean size (0.24 eV without RPBE)", "signs": "agree"}, "rates": {"about": "By transition-state theory, at kT/h over the highest in free energy of the top and the two sides, with no tunnelling, diffusion or count of equivalent paths. Where two fragments meet, a constant is per site, and is to be multiplied by both coverages. The adsorbate's atoms vibrate harmonically on a rigid slab, with imaginary modes and those under 50 cm⁻¹ raised to that, which understates the entropy of what is loosely bound.", "°C": [200, 300, 400], "forward": {"rev-vdW-DF2_zero_point_change_to_the_top_eV": 0.0, "rev-vdW-DF2_prefactor_over_the_top_at_300_°C_per_s": "1.2e+13", "log10_rate_constant_per_s": {"rev-vdW-DF2": [13.0, 13.1, 13.1], "r²SCAN+rVV10": [13.0, 13.1, 13.1], "optB88-vdW": [13.0, 13.1, 13.1], "RPBE": [13.0, 13.1, 13.1], "range": [0.0, 0.0, 0.0], "range_without_RPBE": [0.0, 0.0, 0.0]}}, "backward": {"rev-vdW-DF2_zero_point_change_to_the_top_eV": 0.01, "rev-vdW-DF2_prefactor_over_the_top_at_300_°C_per_s": "1.3e+13", "log10_rate_constant_per_s": {"rev-vdW-DF2": [-26.1, -19.2, -14.3], "r²SCAN+rVV10": [-28.7, -21.4, -16.2], "optB88-vdW": [-27.3, -20.2, -15.2], "RPBE": [-23.8, -17.3, -12.7], "range": [4.9, 4.1, 3.5], "range_without_RPBE": [2.6, 2.2, 1.9]}}}, "in_rev-vdW-DF2": {"apart": {"NO*": "N to 1 Al and 2 Ti; O to 1 Al and 1 Ti", "N*": "N to 2 Al and 2 Ti", "O*": "O to 2 Al and 2 Ti"}, "along_the_path": {"before": {"eV_against_the_top_on_the_structures_mesh": 0.0, "parting_N1–O2_Å": 1.44, "bonded": "N to 1 Al and 2 Ti; O to 1 Al and 1 Ti"}, "top": {"eV_against_the_top_on_the_structures_mesh": 0.0, "parting_N1–O2_Å": 1.44, "bonded": "N to 1 Al and 2 Ti; O to 1 Al and 1 Ti"}, "after": {"eV_against_the_top_on_the_structures_mesh": -3.5, "parting_N1–O2_Å": 3.03, "bonded": "N to 2 Al and 2 Ti; O to 2 Al and 1 Ti"}}, "at_the_top": {"bonds_to_the_slab_Å": {"N1–Al(s)": [1.91], "N1–Ti(s)": [1.97, 2.09], "O2–Al(s)": [1.88], "O2–Ti(s)": [2.14]}, "own_bonds_Å": {"N1–O2": 1.44}, "bader_charge_e": -2.1, "bader_charges_e": {"N1": -1.12, "O2": -0.97}, "work_function_eV": {"clean": 4.29, "with_it": 4.26}, "d_band_centre_of_the_bonded_atoms_when_clean_eV": 1.13, "largest_move_of_a_slab_atom_Å": 0.35, "wavenumbers_cm-1": "258 295 358 427 543 800", "structure_Å": "N1 0.00 0.00 0.12; O2 -0.99 -0.84 0.75; Ti(s) -0.38 -1.62 -1.15; Ti(s) -0.39 1.26 -1.34; Al(s) 1.90 -0.24 0.18; Al(s) -2.68 -0.25 0.20"}}, "notes": ["Another path has a saddle in rev-vdW-DF2, at +0.11 eV from this top."], "run_times": ["a search for a fragment's poses with the learned potential PET-MAD (86 atoms): 271 s on 16 vCPUs (AMD EPYC).", "a search for a step's saddles with the learned potential PET-MAD (86 atoms): 771 s on 16 vCPUs (Intel Xeon).", "rev-vdW-DF2 search for a saddle and its ends in our DFT code, with the learned potential PET-MAD choosing the steps, 2 runs (86 atoms): 321 to 1,048 s each on 16 vCPUs (AMD EPYC).", "rev-vdW-DF2 relaxation of a slab in our DFT code (84 atoms): 24 s on 16 vCPUs (AMD EPYC).", "rev-vdW-DF2 single point on a slab in our DFT code, with a search for lower electronic states, 3 runs (84 to 86 atoms): 16 to 290 s each on 16 vCPUs (AMD EPYC).", "r²SCAN+rVV10 single point on a slab in our DFT code, with a search for lower electronic states, 2 runs (84 to 86 atoms): 80 to 391 s each on 16 vCPUs (AMD EPYC, Intel Xeon).", "optB88-vdW single point on a slab in our DFT code, with a search for lower electronic states, 2 runs (84 to 86 atoms): 35 to 40 s each on 16 vCPUs (AMD EPYC).", "RPBE single point on a slab in our DFT code, with a search for lower electronic states, 2 runs (84 to 86 atoms): 23 to 87 s each on 16 vCPUs (AMD EPYC, Intel Xeon).", "searches for saddles and their ends with a learned potential, and not DFT (86 atoms): 24 s on one shared H100.", "rev-vdW-DF2 force constants of an adsorbate by finite differences in our DFT code (86 atoms): 148 s on 16 vCPUs (AMD EPYC)."]}